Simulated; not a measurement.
{"formula": "Mn4AuSiC2", "space_group": "P-6m2", "property": "relaxed structure and formation energy", "method": {"name": "r²SCAN", "program": "dft", "known_error": "On magnetic metals in our tests, it missed measured formation enthalpies by 0.08 eV per atom and volumes by 2% on average. Its competing phases and elements may have used any of our builds. Put on one zero, their energies agreed within 0.13 meV per atom in nine of ten, but about one magnetic run in fifty ended in another state."}, "notes": ["A learned potential took the relaxation's first steps, and DFT finished it. No distortion of lower symmetry was looked for, except any that an order of spins or orbitals brings, so the crystal may be unstable against one.", "The values with spin–orbit coupling rest on a further run, with no atom moved and the spins started along c. All the others leave it out.", "The hull is built from a list of measured and predicted phases of these elements, in the same method. Most of those were relaxed by a learned potential and then loosely by DFT, which in a few left the potential's cell as it was.", "In our tests the cohesive energies of 22 transition metals missed by 0.4 eV per atom on average, and a compound carries its elements' errors in proportion.", "The states at the Fermi level are averaged over about 0.1 eV.", "A label such as Mn1 counts that element's sites, in the structure's order.", "Our list of phases has no other structure of this formula, so none was compared.", "r²SCAN can give a metal moments that are too large, or that the real one lacks, and can choose the wrong order."], "structure": {"cell": {"a": 2.884, "c": 12.611}, "sites": [["Mn", "2g", 0, 0, 0.3495], ["Mn", "2h", "1/3", "2/3", 0.1764], ["Au", "1a", 0, 0, 0], ["Si", "1d", "1/3", "2/3", 0.5], ["C", "2i", "2/3", "1/3", 0.2605]], "relaxed_in": "r²SCAN", "before_relaxation": {"source": "a calculated one from the Open Quantum Materials Database", "space_group": "P-6m2", "cell": {"a": 2.927, "c": 12.218}, "sites": [["Mn", "2g", 0, 0, 0.3518], ["Mn", "2h", "1/3", "2/3", 0.1831], ["Au", "1a", 0, 0, 0], ["Si", "1d", "1/3", "2/3", 0.5], ["C", "2i", "2/3", "1/3", 0.2635]]}}, "values": {"formation_energy_eV_per_atom": -0.102, "energy_above_hull_meV_per_atom": 158, "cohesive_energy_eV_per_atom": 4.63, "band_gap_eV": 0.0, "states_at_fermi_level_per_eV_per_atom": 0.35, "unenhanced_sommerfeld_coefficient_mJ_per_K2_per_mol_of_atoms": 0.83, "density_g_per_cm3": 8.57, "volume_Å3_per_atom": 11.36, "magnetic_order": "antiferromagnetic", "kind_of_order_is_decided_in_this_method": true, "net_moment_μB_per_formula_unit": 0.0, "formation_energy_with_spin_orbit_eV_per_atom": -0.108, "band_gap_with_spin_orbit_eV": 0.0, "states_at_fermi_level_with_spin_orbit_per_eV_per_atom": 0.37, "dimensions_of_bonding": 3, "is_polar": false, "nearest_neighbours_Å": {"Mn–C": 1.97, "Mn–Si": 2.52, "Mn–Au": 2.78}, "neighbours": {"Mn1": "3 C at 2.01 Å, 3 Si at 2.52 Å and 9 Mn (3 at 2.75 and 6 at 2.88 Å)", "Mn2": "3 C at 1.97 Å, 9 Mn (3 at 2.75 and 6 at 2.88 Å) and 3 Au at 2.78 Å", "Au": "6 Mn at 2.78 Å and 6 Au at 2.88 Å [anticuboctahedron]", "Si": "6 Mn at 2.52 Å and 6 Si at 2.88 Å [anticuboctahedron]", "C": "6 Mn (3 at 1.97 and 3 at 2.01 Å) [CMn₆ octahedron, angles 87 to 94°]"}, "lowest_mixture_of_other_formulas": [{"formula": "Mn2Au", "space_group": "I4/mmm", "share_of_atoms": 0.375, "formation_energy_eV_per_atom": -0.344, "structure_is_from": "the Materials Project"}, {"formula": "Mn5Si3", "space_group": "P6_3/mcm", "share_of_atoms": 0.25, "formation_energy_eV_per_atom": -0.378, "structure_is_from": "the Materials Project"}, {"formula": "C", "share_of_atoms": 0.219}, {"formula": "Mn3SiC", "space_group": "Cmcm", "share_of_atoms": 0.156, "formation_energy_eV_per_atom": -0.234, "structure_is_from": "Alexandria"}], "energy_above_that_mixture_meV_per_atom": 158}, "notes_on_the_results": {"notes": ["Through its 3 C, each Mn shares edges with 3 Mn, and corners with 9 Mn (Mn–C–Mn 92 to 179°). That count leaves out Au and Si.", "The formation energy is relative to antiferromagnetic δ-Mn (lower in r²SCAN than its usual form), fcc Au, diamond Si and graphite."]}, "run_times": {"relaxation_and_ground_state": ["The learned potential PET-OMat, first guess at the structure, which DFT may not use (8 atoms): 13 s on 4 vCPUs (AMD EPYC).", "r²SCAN single point, 19 runs: from 11 s (8 atoms, 432 k-points, light settings) to 38 s (16 atoms, 288 k-points, spin-polarised, light settings) on 4 vCPUs, summing to 6.3 min.", "r²SCAN single point, 11 runs (spin-polarised): from 11 s (16 atoms, 216 k-points, light settings) to 34 s (32 atoms, 108 k-points, light settings) on 16 vCPUs (AMD EPYC), summing to 3.0 min.", "r²SCAN relaxation, 7 runs (spin-polarised): from 8 s (8 atoms, 507 k-points, 5 steps) to 58 s (32 atoms, 120 k-points, 6 steps) on 16 vCPUs (AMD EPYC), summing to 3.0 min.", "r²SCAN single point with band energies (16 atoms, 578 k-points, bands at 136 k-points, spin-polarised): 43 s on 16 vCPUs (AMD EPYC).", "r²SCAN single point with density of states (16 atoms, 200 k-points, 1,600-point k-mesh for the density of states, spin-polarised): 26 s on 16 vCPUs (AMD EPYC).", "r²SCAN+SOC single point with density of states (16 atoms, 200 k-points, 1,600-point k-mesh for the density of states): 90 s on 16 vCPUs (AMD EPYC).", "Together these used 2.7 vCPU-hours."]}}